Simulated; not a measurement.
{"reaction": "InH2(OMe) → InH3 + HCHO", "what": "β-Hydride elimination from OMe in dihydrido(methoxo)indium, in the gas", "ligands": {"OMe": "methoxo"}, "about": "Each species is calculated as one uncharged molecule in vacuum, in its lowest form found, whatever its form in a real solid, liquid or vapour. Molecules are chosen to fill series, and some have never been made.", "series": ["β-Hydride elimination from OMe in MH2(OMe), in the gas", "β-Hydride elimination from X in InH2X, in the gas", "β-Hydride elimination from OMe in In(OMe)Z2, in the gas"], "method": {"program": "Our DFT code, in Gaussian basis sets, with all electrons and scalar relativity (X2C).", "structures": "Shapes, conformers and spins were searched with the learned potential OrbMol-v2. The lowest few of each spin were then relaxed in PBE0-D3(BJ), which also gave the harmonic vibrations. That used x2c-TZVPPall on C and H, and the energies' basis on other atoms.", "energies": "Single points on those structures, each with a search for lower electronic states, in x2c-TZVPPall (quadruple zeta from K on) with added diffuse functions, and with no counterpoise correction. Open shells are unrestricted, and so is a singlet where that lowers it. Each species has the spin that is lowest in ωB97M-V, which is the main method. ωB97M(2) is a double hybrid.", "CCSD(T)": "On restricted Hartree–Fock orbitals, in x2c-TZVPPall, plus MP2's change on going to x2c-QZVPPall with added diffuse functions. Hf to Hg instead have cc-pwCVTZ-PP and cc-pwCVQZ-PP, with core potentials. The valence is correlated, with any shells just under it, and the rest is frozen. It isn't extrapolated to a complete basis.", "ωB97M-V in PySCF": "A repeat in a second code, PySCF, on the same structures, in def2-TZVPPD, which has core potentials beyond Kr and otherwise no relativity.", "thermal_terms": "An ideal gas at 1 bar, of rigid rotors with PBE0-D3(BJ)'s unscaled harmonic vibrations. The entropy of modes under about 100 cm⁻¹ is damped by Grimme's formula. Only one conformer counts, so entropies and free energies of floppy molecules are rough. All the methods share these terms, and the spin–orbit shift.", "charges_and_bond_orders": "Intrinsic charges and spin populations come from our DFT code's own form of intrinsic atomic orbitals, and bond orders are Wiberg–Mayer indices in similar orbitals.", "spin_orbit_coupling": "Its shift is that of self-consistent two-component PBE0, in a triple-zeta basis with spin–orbit core potentials on heavy atoms. A light degenerate radical has its first-order lowering instead, and a free F, Cl or Br atom has its hydride's shift plus that lowering (an atom's from our DFT code's built-in PBE atom)."}, "check_against_measurements": "This kind of step is unchecked, as the check had no such case. On 16 measured enthalpies of reductive elimination (of H2, CH4, SiH4 or a halogen, mostly from groups 13 and 14), ωB97M-V is off by a mean of 11 kJ/mol (3.7%), and passes the marks that were set beforehand.", "check_of_the_search": "Of 139 random reactions that were searched again, with 2.5 times the effort and other random starts, 0 of 263 species and 2 of 32 saddles came out over 4 kJ/mol lower. The largest fall in a barrier was 41 kJ/mol (13%). The reaction enthalpies moved by a mean of 0.1 kJ/mol (0.04%). That leaves out 1 whose repeat hadn't ended.", "products_less_reactants": {"enthalpy_at_298_K_kJ_per_mol": {"ωB97M-V": 118.5, "PBE0-D3(BJ)": 128.3, "r²SCAN-D4": 131.8, "ωB97M(2)": 122.0, "CCSD(T)": 120.7, "ωB97M-V in PySCF": 117.9}, "agreement": "The 6 values agree on its sign. They span 14 kJ/mol, or 12% of ωB97M-V's.", "its_parts_kJ_per_mol": {"ωB97M-V electronic energy": 140.4, "spin–orbit shift": -0.3, "PBE0-D3(BJ) zero-point energy": -25.3, "heating to 298 K": 3.7}, "PBE0-D3(BJ)_entropy_at_298_K_J_per_mol_K": 130, "ωB97M-V_Gibbs_energy_at_1_bar_kJ_per_mol": {"298 K": 80, "500 K": 53, "700 K": 26}, "D3(BJ)_dispersion's_part_of_PBE0's_value_kJ_per_mol": 4.5}, "barrier": {"path": "One step, in the reactant's spin, in which a hydrogen moves from the ligand's β carbon to the centre, through a four-membered ring. No other mechanism was searched, and one may be faster.", "search": "It's the lowest found in 16 tries with the learned potential OrbMol-v2, refined in PBE0-D3(BJ). It was followed downhill to both sides in PBE0-D3(BJ) too.", "check_against_measurements": "This reaction counts as unchecked, as the check had too few cases like it. A check on 9 measured activation energies (of β-hydride elimination from alkyls of B, Al and Ga, and of the decay of SiH4, Si2H6 and GeH4) missed its marks, as only 5 gave a saddle in PBE0. With ωB97M-V added for such saddles, 9 of the same cases give one, and ωB97M-V is off by a mean of 10 kJ/mol (6.3%), and most on Si2H6, whose saddle lies under its products. Its changes between like molecules are 83% off, and too few are clear for a verdict.", "from_the_separate_reactants_to_the_saddle_without_tunnelling": {"enthalpy_at_298_K_kJ_per_mol": {"ωB97M-V": 120.9, "PBE0-D3(BJ)": 119.9, "r²SCAN-D4": 111.9, "ωB97M(2)": 124.6, "CCSD(T)": 125.0, "ωB97M-V in PySCF": 120.8}, "agreement": "The 6 values agree on its sign. They span 13 kJ/mol, or 11% of ωB97M-V's.", "its_parts_kJ_per_mol": {"ωB97M-V electronic energy": 138.0, "spin–orbit shift": 0.0, "PBE0-D3(BJ) zero-point energy": -15.9, "heating to 298 K": -1.2}, "PBE0-D3(BJ)_entropy_at_298_K_J_per_mol_K": -9, "ωB97M-V_Gibbs_energy_at_1_bar_kJ_per_mol": {"298 K": 124, "500 K": 125, "700 K": 126}, "D3(BJ)_dispersion's_part_of_PBE0's_value_kJ_per_mol": -0.9}, "saddle_in_PBE0-D3(BJ)": {"imaginary_wavenumber_cm⁻¹": 418, "breaking": [{"bond": "C–H", "length_Å": 1.87, "order": 0.22}, {"bond": "In–O", "length_Å": 2.34, "order": 0.28}], "forming": [{"bond": "In–H", "length_Å": 1.829, "order": 0.63}], "moving_hydrogen's_intrinsic_charge_e": -0.18, "centre's_intrinsic_charge_e": 0.63, "atoms_Å": "In 0.000 0.000 0.000; H -1.424 0.928 -0.102; H 1.519 0.133 0.760; C -0.636 -2.519 -0.148; O -0.814 -1.974 0.957; H -1.467 -2.654 -0.855; H 0.262 -3.119 -0.348; H 0.053 -1.249 -1.335"}}, "rates": {"method": "Transition-state theory for this one path, with no tunnelling or recrossing. It's capped where the step or its reverse would outrun the collisions of hard spheres 5 Å across. It's the forward rate alone, in the high-pressure limit, so a small molecule at a reactor's pressure can be far slower, and a surface far faster. The rates aren't checked against measurements, and an error of 10 kJ/mol changes one 8-fold at 300 °C. The methods share their entropies, whose error can be tenfold too, and isn't in the spread.", "200 °C": {"log10_of_the_rate_per_s": {"ωB97M-V": -0.8, "PBE0-D3(BJ)": -0.7, "r²SCAN-D4": 0.2, "ωB97M(2)": -1.2, "CCSD(T)": -1.2}, "spread_across_methods_in_powers_of_ten": 1.4, "in_ωB97M-V": {"set_by": "the saddle", "ΔH_kJ_per_mol": 121, "log10_of_the_prefactor_of_exp(−ΔH/RT)_per_s": 12.6}}, "300 °C": {"log10_of_the_rate_per_s": {"ωB97M-V": 1.7, "PBE0-D3(BJ)": 1.8, "r²SCAN-D4": 2.5, "ωB97M(2)": 1.3, "CCSD(T)": 1.3}, "spread_across_methods_in_powers_of_ten": 1.2, "in_ωB97M-V": {"set_by": "the saddle", "ΔH_kJ_per_mol": 121, "log10_of_the_prefactor_of_exp(−ΔH/RT)_per_s": 12.7}}, "400 °C": {"log10_of_the_rate_per_s": {"ωB97M-V": 3.4, "PBE0-D3(BJ)": 3.5, "r²SCAN-D4": 4.1, "ωB97M(2)": 3.1, "CCSD(T)": 3.1}, "spread_across_methods_in_powers_of_ten": 1.0, "in_ωB97M-V": {"set_by": "the saddle", "ΔH_kJ_per_mol": 121, "log10_of_the_prefactor_of_exp(−ΔH/RT)_per_s": 12.7}}}, "species": [{"species": "InH2(OMe)", "name": "dihydrido(methoxo)indium", "formula": "CH5InO", "spin": "singlet", "starts_relaxed": {"by the learned potential": 24, "by DFT, until clearly higher": 3}, "in_PBE0-D3(BJ)": {"bonds_to_the_centre": [{"ligand": "H", "count": 1, "distances_Å": {"In–H": 1.714}, "bond_order": 0.91, "relaxed_force_constant_N_per_m": 194, "ligand's_intrinsic_charge_e": -0.18}, {"ligand": "H", "count": 1, "distances_Å": {"In–H": 1.704}, "bond_order": 0.93, "relaxed_force_constant_N_per_m": 203, "ligand's_intrinsic_charge_e": -0.17}, {"ligand": "OMe", "count": 1, "distances_Å": {"In–O": 1.988}, "bond_order": 0.8, "relaxed_force_constant_N_per_m": 291, "ligand's_intrinsic_charge_e": -0.5}], "angles_degrees": {"H–In–H": [136], "H–In–O": [112]}, "centre's_charge_e": {"intrinsic": 0.85, "Bader": 1.32}, "dipole_moment_D": 1.66, "highest_filled_level_eV": -7.33, "orbital_gap_eV": 5.77, "zero_point_energy_kJ_per_mol": 138.8, "entropy_at_298_K_J_per_mol_K": 317, "strongest_harmonic_infrared_bands_[cm⁻¹,km/mol]": [[516, 192], [536, 106], [1127, 190], [1835, 110], [1878, 168]], "atoms_Å": "In 0.000 0.000 0.000; H -0.781 1.163 -0.989; H 1.089 0.029 1.310; C -1.363 -2.169 -1.555; O -0.486 -1.859 -0.511; H -2.221 -2.738 -1.176; H -0.860 -2.792 -2.304; H -1.760 -1.285 -2.076"}}, {"species": "InH3", "name": "indium trihydride", "formula": "H3In", "spin": "singlet", "starts_relaxed": {"by the learned potential": 16, "by DFT, until clearly higher": 3}, "in_PBE0-D3(BJ)": {"bonds_to_the_centre": [{"ligand": "H", "count": 3, "distances_Å": {"In–H": 1.725}, "bond_order": 0.94, "relaxed_force_constant_N_per_m": 189, "ligand's_intrinsic_charge_e": -0.18}], "angles_degrees": {"H–In–H": [120]}, "centre's_charge_e": {"intrinsic": 0.55, "Bader": 1.1}, "dipole_moment_D": 0.0, "highest_filled_level_eV": -8.17, "orbital_gap_eV": 6.27, "zero_point_energy_kJ_per_mol": 43.5, "entropy_at_298_K_J_per_mol_K": 229, "strongest_harmonic_infrared_bands_[cm⁻¹,km/mol]": [[603, 333], [622, 185], [1812, 604]], "atoms_Å": "In 0.000 0.000 0.000; H -1.164 -0.651 -1.095; H 1.631 -0.562 -0.040; H -0.467 1.212 1.135"}}, {"species": "HCHO", "name": "formaldehyde", "formula": "CH2O", "smiles": "C=O", "spin": "singlet"}], "run_times": ["search over shapes, conformers and spins, with the learned potential OrbMol-v2, 3 runs (4 to 8 atoms): 12 to 24 s each on 4 vCPUs (AMD EPYC, Intel Xeon).", "PBE0-D3(BJ) relaxations and vibrations, in our DFT code, 3 runs (4 to 8 atoms): 8 to 298 s each on 4 vCPUs (AMD EPYC).", "single points in four functionals, with PBE0's charges and bond orders, in our DFT code, 4 runs (4 to 8 atoms): 11 to 60 s each on 4 vCPUs (AMD EPYC).", "PBE0 single points without and with spin–orbit coupling, in our DFT code, 4 runs (4 to 8 atoms): 3 to 10 s each on 4 vCPUs (AMD EPYC).", "CCSD(T) in a triple-zeta basis, and MP2 in a quadruple-zeta one, in our DFT code, 2 runs (8 atoms): 15 to 19 s each on 8 vCPUs (AMD EPYC).", "CCSD(T) in a triple-zeta basis, and MP2 in a quadruple-zeta one, in our DFT code, 2 runs (4 atoms): 4 to 9 s each on 4 vCPUs (AMD EPYC).", "search for the saddle point, with the learned potential OrbMol-v2 (8 atoms): 54 s on 4 vCPUs (AMD EPYC).", "PBE0-D3(BJ) saddle search and vibrations, in our DFT code (8 atoms): 331 s on 4 vCPUs (AMD EPYC)."]}